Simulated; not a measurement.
{"formula": "TiGeTe", "space_group": "P4/nmm", "property": "plasma frequency and Fermi velocity", "method": {"name": "r²SCAN+rVV10", "program": "The DFT code and BoltzTraP2 26.3.1", "known_error": "In our tests on 28 metals, its plasma frequencies missed the measured ones by 13% in the median and were mostly too high, most of all in the magnets Fe and FeSn, at 1.7 and 2.6 times the measured."}, "notes": ["BoltzTraP2 interpolated the bands from 2639 irreducible k-points. The sums over the Fermi surface are at 300 K, without spin–orbit coupling. The plasma frequency is Drude's, unscreened. All electrons are taken to have one mean free path λ, which isn't calculated. Correlations that make electrons heavier are left out."], "values": {"plasma_frequency_eV": 2.96, "rms_fermi_velocity_1e5_m_per_s": 5.31, "resistivity_times_mean_free_path_1e-16_ohm_m2": 31.4, "lowest_plasma_frequency_eV": 1.13, "highest_plasma_frequency_eV": 3.53, "resistivity_times_mean_free_path_along_best_axis_1e-16_ohm_m2": 22.5, "resistivity_times_mean_free_path_along_worst_axis_1e-16_ohm_m2": 145}, "structure": {"origin_choice": 2, "cell": {"a": 3.633, "c": 9.433}, "sites": [["Ti", "2c", 0.25, 0.25, 0.2154], ["Ge", "2a", 0.75, 0.25, 0], ["Te", "2c", 0.25, 0.25, 0.6545]], "relaxed_in": "r²SCAN+rVV10", "starting_structure": "a calculated one from the Open Quantum Materials Database"}, "ground_state": {"method": "r²SCAN+rVV10", "program": "dft", "energy_above_hull_meV_per_atom": 0, "magnetic_order": "none"}, "notes_on_the_results": {"notes": ["The plasma frequency is 3.53 eV in the ab plane and 1.13 along c, with a root mean square of 2.96. On their own k-mesh, these sums have 0.25 states per eV and atom at the Fermi level.", "The resistivity times λ is 22.5 × 10⁻¹⁶ Ω m² in the ab plane and 145 along c, with a harmonic mean of 31.4."]}, "run_times": {"this_property": ["r²SCAN+rVV10 single point with band energies, 2 runs (6 atoms, 384 k-points): 13 s (bands at 72 k-points) and 15 s (bands at 165 k-points) on 4 vCPUs (AMD EPYC).", "r²SCAN+rVV10 single point with band energies, 7 runs (6 atoms, 384 k-points): from 6 s (bands at 320 k-points) to 30 s (bands at 2,639 k-points) on 16 vCPUs (AMD EPYC), summing to 80 s.", "BoltzTraP2, band interpolation and Boltzmann transport, 5 runs (6 atoms, 4 bands): from 3 s (72 irreducible k-points) to 53 s (2,639 irreducible k-points) on 4 vCPUs (AMD EPYC), summing to 71 s.", "Together these used 28 vCPU-minutes."]}}